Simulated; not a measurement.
{"formula": "Y3Mg3RhPdCu", "space_group": "P-6", "property": "plasma frequency and Fermi velocity", "method": {"name": "r²SCAN", "program": "The DFT code and BoltzTraP2 26.3.1", "known_error": "In our tests on 28 metals, its plasma frequencies missed the measured ones by 13% in the median and were mostly too high, most of all in the magnets Fe and FeSn, at 1.7 and 2.6 times the measured."}, "notes": ["BoltzTraP2 interpolated the bands from 2400 irreducible k-points. The sums over the Fermi surface are at 300 K, without spin–orbit coupling. The plasma frequency is Drude's, unscreened. All electrons are taken to have one mean free path λ, which isn't calculated. Correlations that make electrons heavier are left out."], "values": {"plasma_frequency_eV": 3.18, "rms_fermi_velocity_1e5_m_per_s": 3.13, "resistivity_times_mean_free_path_1e-16_ohm_m2": 18.9, "lowest_plasma_frequency_eV": 2.58, "highest_plasma_frequency_eV": 4.13, "resistivity_times_mean_free_path_along_best_axis_1e-16_ohm_m2": 10.9, "resistivity_times_mean_free_path_along_worst_axis_1e-16_ohm_m2": 30.2}, "structure": {"cell": {"a": 7.47, "c": 3.934}, "sites": [["Y", "3j", 0.0762, 0.3222, 0], ["Mg", "3k", 0.4237, 0.3344, 0.5], ["Rh", "1b", 0, 0, 0.5], ["Pd", "1d", "1/3", "2/3", 0.5], ["Cu", "1e", "2/3", "1/3", 0]], "relaxed_in": "r²SCAN", "starting_structure": "a calculated one from the Open Quantum Materials Database"}, "ground_state": {"method": "r²SCAN", "program": "dft", "energy_above_hull_meV_per_atom": 0, "magnetic_order": "none"}, "notes_on_the_results": {"notes": ["The plasma frequency is 2.58 eV in the ab plane and 4.13 along c, with a root mean square of 3.18. On their own k-mesh, these sums have 0.84 states per eV and atom at the Fermi level.", "The resistivity times λ is 30.2 × 10⁻¹⁶ Ω m² in the ab plane and 10.9 along c, with a harmonic mean of 18.9."]}, "run_times": {"this_property": ["r²SCAN single point with band energies (9 atoms, 270 k-points, bands at 63 k-points): 31 s on 4 vCPUs (AMD EPYC).", "r²SCAN single point with band energies, 9 runs (9 atoms, 270 k-points): from 12 s (bands at 126 k-points) to 55 s (bands at 1,200 k-points) on 16 vCPUs (AMD EPYC), summing to 4.7 min.", "BoltzTraP2, band interpolation and Boltzmann transport, 5 runs (9 atoms, 6 bands): from 5 s (63 irreducible k-points) to 43 s (2,400 irreducible k-points) on 4 vCPUs (AMD EPYC), summing to 73 s.", "Together these used 82 vCPU-minutes."]}}